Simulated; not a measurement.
{"formula": "Ba2P2O7", "space_group": "Amm2", "property": "refractive index and optical absorption", "method": {"name": "r²SCAN by independent particles, moved to HSE06's gap, without excitons, local fields, phonons or spin–orbit coupling", "program": "dft", "known_error": "In our tests on 54 crystals with direct gaps over 1.2 eV, it missed the refractive index measured below the gap by 3% on average, while Abbe numbers were about a quarter too high, and absorption near the edge was often only half the measured."}, "notes": ["The onsets share the error of HSE06's gap. In our tests on 19 crystals other than halides to which it gave over 6 eV, HSE06 missed the measured gap, mostly an edge of absorption, by 0.65 eV on average, and was usually too narrow.", "The remaining notes are on the crystal's structure and ground state.", "The gap in r²SCAN is typically 20 to 30% too narrow, by our tests."], "caution": "The crystal's structure or ground state is in some doubt; see the notes after the results.", "structure": {"cell": {"a": 7.193, "b": 15.966, "c": 9.45}, "sites": [["Ba", "2a", 0, 0, 0], ["Ba", "2b", 0.5, 0, 0.317], ["Ba", "4d", 0, 0.1902, 0.4196], ["Ba", "4e", 0.5, 0.1459, 0.7466], ["P", "4c", 0.2163, 0, 0.5977], ["P", "8f", 0.2794, 0.1695, 0.1198], ["O", "2a", 0, 0, 0.5588], ["O", "4c", 0.2445, 0, 0.757], ["O", "4e", 0.5, 0.1747, 0.1598], ["O", "8f", 0.2033, 0.2509, 0.1785], ["O", "8f", 0.211, 0.0926, 0.1983], ["O", "8f", 0.2563, 0.1622, 0.961], ["O", "8f", 0.2895, 0.0792, 0.5273]], "relaxed_in": "r²SCAN", "starting_structure": "a calculated one from the Alexandria database"}, "values": {"refractive_index_at_long_wavelengths": 1.62, "electronic_permittivity": 2.62, "refractive_index_at_589_nm": 1.63, "refractive_index_at_589_nm_by_polarisation": {"along a": 1.63, "along b": 1.63, "along c": 1.64}, "birefringence_at_long_wavelengths": 0.011, "birefringence_at_589_nm": 0.011, "abbe_number": 73, "onset_of_direct_absorption_at_1_per_μm_eV": 7.56, "onset_above_band_gap_eV": 1.21, "onset_of_direct_absorption_at_10_per_μm_eV": 8.46, "direct_absorption_at_589_nm_per_μm": 0, "efficiency_of_an_ideal_solar_cell_0.5_μm_thick_by_direct_absorption_percent": 0.0}, "ground_state": {"method": "r²SCAN", "program": "dft", "energy_above_hull_meV_per_atom": 38, "magnetic_order": "none"}, "notes_on_the_results": {"notes": ["Every transition is moved up by 1.13 eV, which makes the least direct gap 6.35 eV, as in HSE06. That is also its band gap.", "The transition across r²SCAN's least direct gap, at Γ, is forbidden or nearly so: its Kane energy 2|p|²/m is under 0.01 eV. The first transition at that point whose mean Kane energy is 1 eV or more lies 1.58 eV higher.", "Direct absorption that is under 1 per μm, but can still matter in a thick piece, begins at the least direct gap of 6.35 eV.", "Some polarisation reaches 1 per μm at 7.11 eV, and at 7.60 eV all of them do, a spread of 0.49 eV. By axis, it is first reached at 7.60 eV along a, 7.11 eV along b and 7.55 eV along c. In between, the strongest absorption falls back to 1.0 per μm, at 7.28 eV.", "Up to 13 eV, the mean ε₂, smoothed by 0.1 eV, has peaks of 3.2 at 10.9 eV and 2.9 at 12.5 eV.", "The remaining notes are on the crystal's structure and ground state.", "The crystal's relaxation moved far from the starting structure.", "The crystal lies 38 meV per atom above another structure of this formula, a measured one (COD 2228584) in space group Pnma."]}, "run_times": {"this_property": ["HSE06 single point with band energies (33 atoms, 12 k-points, bands at 3 k-points): 31 s on 16 vCPUs (AMD EPYC).", "r²SCAN single point with independent-particle optics (33 atoms, 36 k-points, 248 bands, k·p interpolation between the k-points): 3.0 min on 4 vCPUs (AMD EPYC).", "r²SCAN single point with independent-particle optics (33 atoms, 36 k-points, 1 k-point for the optics, 97 empty bands): 1.8 min on 4 vCPUs (AMD EPYC).", "Together these used 27 vCPU-minutes."]}}